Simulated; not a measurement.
{"formula": "MgZn2N2", "space_group": "P-3m1", "property": "point defect", "of": {"defect": "interstitial N"}, "method": {"name": "r²SCAN supercell at one k-point, searched from several starting structures in PBEsol, relaxed in VASP, given its energies by single points in our DFT code, corrected for its size, and set against HSE06's band edges", "program": "VASP 6.6.1 for the supercells' structures, with our DFT code for their energies, our DFT code for the band edges and the permittivity, and pydefect 0.10.1 for the correction", "known_error": "This sort of defect wasn't checked systematically, but donors' levels deeper than 0.1 eV were 0.4 eV from measured ones on average, and anion vacancies' 0.6 eV; formation energies were 0.5 eV off for Schottky and Frenkel pairs, nearly all in halides, and a like calculation of neutral oxygen vacancies was 0.8 eV off. All those tests but the oxygen vacancies' had VASP's energies for the supercells, and not our DFT code's. The cells weren't relaxed again in our DFT code, which would usually change the energies only slightly."}, "notes": ["Charges from +3 to −3 were calculated, in a supercell of 90 atoms whose images lie 9.9 Å apart. There, at one mean-value k-point, away from Γ, VASP relaxed 28 defect structures with PBEsol, and then, with r²SCAN, the best at each charge that the defect held. A relaxation stops, often at its first step in the second functional, once it is predicted to gain under 4 meV more in the first or 8 meV in the second, and that gain is counted. One that runs out of steps may have up to 50 meV left. The size correction (after Kumagai and Oba) uses a static permittivity of 18 to 59 by axis.", "Each charge's spin was chosen at a k-point that splits degenerate levels, and in PBEsol unless another came close there, so a higher one may be the true one. Only its likeliest places were calculated, so a lower one may have been missed. Only the nearest neighbours are listed, so longer bonds may be left out."], "caution": "Some of these results are doubtful; see the notes after them.", "values": {"host_band_gap_eV": 1.45, "stable_charges": null, "transition_levels": [{"charges": "+2/0", "above_valence_band_eV": null, "below_conduction_band_eV": null}], "formation_energy_with_fermi_level_at_valence_band_top_eV": {"+2": null, "0": 2.85, "-1": 4.37}, "formation_energy_with_fermi_level_in_mid_gap_eV": null, "growth_for_these_energies": {"chemical_potentials_from_elements_at_0_K_eV": {"N": -0.07}, "in_equilibrium_with": ["the phases into which the crystal would decompose, in its place", "elemental Zn", "solid Zn₃N₂ from the Materials Project"]}, "unpaired_electrons": {"+2": 1, "0": 1}}, "structure": {"cell": {"a": 3.309, "c": 5.73}, "sites": [["Mg", "1a", 0, 0, 0], ["Zn", "2d", "1/3", "2/3", 0.3476], ["N", "2d", "1/3", "2/3", 0.7665]], "relaxed_in": "r²SCAN", "starting_structure": "a calculated one from the Alexandria database"}, "ground_state": {"method": "r²SCAN", "program": "our DFT code", "energy_above_hull_meV_per_atom": 30, "magnetic_order": "none"}, "notes_on_the_results": {"notes": ["Aligned by the mean electrostatic potential, HSE06's valence-band top lies 0.64 eV below r²SCAN's, and its conduction-band bottom 0.10 eV above r²SCAN's, whose gap is 0.71 eV with the supercell's settings. Unless it is said below, a deep level stays put while those edges move, so its depth changes by that edge's shift.", "The formation energies and levels are from single points in our DFT code with r²SCAN, at the same k-point, on the structures that VASP relaxed: the perfect cell's and the defect's at charges of +3, +2, +1, 0, −1, −2 and −3. The elements' energies are our DFT code's too, as the chemical potentials are. The structures, the spins, the orbitals that decide which states count and the relaxation that follows a capture are VASP's. So are r²SCAN's own gap and band edges above.", "No negative state was found to be stable in the gap (though the crossing (0/−1) lies only 0.07 eV inside the conduction band).", "At a charge of 0, with one unpaired electron and 64% of the atoms' spin on two N, it has 1 N at 1.40 Å. At a charge of +2, with one unpaired electron and 70% of the atoms' spin on two N, it has 1 N at 1.21 Å.", "At a charge of +1 it or the atoms near it can rearrange, but the best such structure that was found seems to miss being stable by 0.02 eV (which isn't settled) where it comes nearest: it has 1 N at 1.32 Å.", "By these energies the crystal can't form from N₂ at 1000 K and 1 bar (−1.03 eV for N), so, of the growths that its competing phases allow, the one that needs the least of that gas is taken, whether or not it is the best. These energies put the crystal 30 meV per atom above its competing phases of other formulas, so it is taken as level with them, which narrows the chemical potentials' range or fixes them. From its element at 0 K, whatever else that would form, it costs 0.07 eV less.", "The following capture's numbers are only for information, and aren't settled, since the energy of one of its two charges isn't. At a charge of 0 the defect can capture a hole from the valence-band top, which frees 0.86 eV. The atoms then move, and give 0.55 eV to phonons, so the emission peaks at 0.31 eV. Of that relaxation, 0.17 eV is the correction for the cell's size, mostly for the ions' polarisation beyond it. The motion and its forces are only those within the cell. By the forces that set off that motion, the phonons' mean energy is 65 meV, and so the Huang–Rhys factor is 8.4. That makes the band 0.44 eV wide at half its height in the cold, and 0.48 eV at 300 K. The two states' parabolas cross 0.05 eV up, which is the classical barrier to capture without light. Any error in HSE06's gap passes into these energies. This capture is at the level (+1/0), 0.86 eV above the valence-band top and 0.59 eV below the conduction-band bottom. That isn't among the levels above, since the state at a charge of +1 seems to miss being stable by 0.02 eV (which isn't settled) where it comes nearest. In that state, it has 1 N at 1.32 Å.", "Not every starting structure settled in the search for a distortion that traps an electron at a charge of +1, so a lower state at a charge of 0 may have been missed.", "This method gives each carrier all of its band edge's move from r²SCAN to HSE06, or none of it, though a carrier may really take a part. Carriers that several atoms near the defect share are given none, which may leave the calculated state too low at a charge of +3, +2 and +1. So the energy at a charge of +3, +2 or +1 turns on that, and isn't settled. That leaves the list of stable charges, the formation energy in mid-gap and the level (+2/0) unsettled.", "These further numbers aren't settled. At a charge of 0 the search for a trapped electron found one that is bound by 0.53 eV, but its level reached the gap's other edge, where this method can't follow it. The distortion that traps the electron costs 0.33 eV, so that its light would peak at 0.59 eV.", "A separate search, for the crystal's doping limits, found this defect lower, with a formation energy at the valence-band top of 1.63 eV at a charge of +1 (for a charged state, that is VASP's energy plus the two codes' difference in this study). So which charges are stable isn't settled, nor is any level or energy that this undercuts.", "These numbers aren't settled, and are only for information. The charges that came out stable are +2 and 0. With the Fermi level at the valence-band top, the formation energy came out at 1.10 eV at a charge of +3, 1.09 eV at +2 and 1.99 eV at +1. Counted from the valence-band top, the runs put the level (+2/0) at 0.88 eV. In mid-gap the formation energy came out at 2.54 eV.", "With the Fermi level at the valence-band top, the formation energy is 7.18 eV at a charge of −2 and 8.96 eV at −3. By these runs those charges are never stable, and in a larger cell the defect may not keep them.", "The remaining notes are on the crystal's structure and ground state.", "At its size, the gap in r²SCAN is typically 20 to 40% too narrow, by our tests, and can be under half the real one."]}, "run_times": {"this_property": ["Our DFT code, r²SCAN single point (5 atoms, 196 k-points): 4 s on 4 vCPUs (AMD EPYC).", "Our DFT code, HSE06 single point (5 atoms, 320 k-points): 12 s on 16 vCPUs (AMD EPYC).", "Our DFT code, r²SCAN single point with band energies (5 atoms, 375 k-points, bands at 4 k-points): 5 s on 4 vCPUs (AMD EPYC).", "Our DFT code, r²SCAN DFPT Γ-point phonons, permittivity and Born charges with their ground state (5 atoms, 847 k-points, further k-points of its own for the field's response): 34 s on 4 vCPUs (Intel Xeon 6975P-C).", "pydefect, finite-size charge corrections, 37 runs: 2 to 3 s each on 4 vCPUs (AMD EPYC), summing to 87 s.", "Our DFT code, r²SCAN single point, 8 runs (1 k-point): from 25 s (91 atoms, charged cell) to 1.8 min (91 atoms, spin-polarised) on 4 vCPUs (Intel Xeon), summing to 7.0 min.", "Its runs, timed or not, include those on the perfect crystal, and any on an element, but not those behind its hull of competing phases."]}}